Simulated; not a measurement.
{"property": "adsorption energy beyond DFT", "adsorbate": "CO", "adsorbate_name": "carbon monoxide", "adsorbate_formula": "CO", "surface": "bare Mo(110)", "series": ["Adsorption of light diatomic gases on bare Mo(110), changing the molecule", "Adsorption of CO on the close-packed faces of bare metals, changing the metal", "Adsorption of CO on the metals, nitrides and oxides that meet in selective deposition, changing the surface"], "definition": "The energy of the slab with one adsorbate, less those of the relaxed clean slab and the free adsorbate, so that a negative one means binding. It has no zero-point, thermal or spin–orbit term.", "slab": "The slab was cut from the bulk crystal, with 4 atomic layers. The lowest 2 are held at the bulk's places. Its cell has 64 Mo, and one adsorbate on one side, which is 0.89 per nm².", "structures": "A value beyond DFT is from single points on r²SCAN+rVV10's lattice and structures, and not at its own minimum. The structure with the adsorbate is the lowest found in which it stays whole, from poses that learned potentials proposed. Its C is bonded to 3 Mo of the surface; its O is bonded to 2 Mo of the surface.", "methods": {"RPA": "Exact exchange and the RPA's correlation on PBEsol's orbitals, with PAW, cutoffs of 570 eV for the orbitals and 200 eV for the response, and the DFT code's own corrections for that cutoff and for the mesh. It takes the whole slab, without spin, in a cell 22 Å high, with a shifted 2×2 mesh, and the free adsorbate in a box. The slab has Fermi–Dirac smearing of 0.1 eV.", "the functionals": "Plane-wave PAW DFT, with a dipole correction and Gaussian smearing of 0.2 eV, extrapolated to none. r²SCAN+rVV10 relaxed the slabs at a cutoff of 570 eV with a Γ-centred 3×3 mesh. rev-vdW-DF2, vdW-DF2 and RPBE each relaxed the lowest structure and its references again, with no search of its own (so a looser form may be lower in it) and with the slab scaled to its own lattice, at 510 eV (570 for vdW-DF2). The free adsorbate is in a box, at Γ with 0.01 eV of smearing. The DFT code's cutoffs are the middle of a smooth edge, and its single points have its search for lower electronic states. The slab's runs have no spin."}, "known_errors": {"beyond DFT": "This sort of face and adsorbate is unchecked against measurements. Against 14 measured energies of H, O, I, CH₃, CO and NO on late transition metals, RPA erred by 0.12 eV (6%) on average, which met our marks; r²SCAN+rVV10 erred by 0.54 eV (27%) in the same cases. In tests of convergence alone, a finer mesh or a higher response cutoff moved the RPA by 0.01 eV (1%) on average.", "the functionals": "Against 21 measured energies of atoms, CH₃, CO and NO on late transition metals, most at a higher coverage than ours, r²SCAN+rVV10 failed our check. It missed them by 0.55 eV on average (23% of their mean), always binding too strongly, and changes between like cases by 0.14 eV (38%). The other methods' errors in the energies were 20% in rev-vdW-DF2, 8% in vdW-DF2 and 8% in RPBE. For CO and NO alone r²SCAN+rVV10's error was 51%, and it put CO on another site on 4 of 5 metals where it is measured on top. Against the RPA on its own structures, on Cu, Ru, Mo and TiN, r²SCAN+rVV10 bound molecules more strongly by 0.42 eV on average (44%, in 38 cases), and atoms and radicals by 0.45 eV (12%, in 17). rev-vdW-DF2 did so by 21% and 13%. In 70 random cases, two searches that were at least as thorough as this one differed by over 0.05 eV in five (by up to 1.2 eV, or about 50%), and in a sixth only one of them found a minimum with the molecule whole. So a lower structure is missed in a few per cent or more. In 25 cases, 1.3 to 2 times the area moved the energy by 0.02 eV on average (1%), and 0.19 at most. On ten metallic faces two more held layers moved CO's and O's energies by 0.06 eV on average (2%), and by 0.13 at most."}, "adsorption_energy_eV": {"RPA": -1.42, "r²SCAN+rVV10": -2.19, "rev-vdW-DF2": -1.97, "vdW-DF2": -1.3, "RPBE": -1.48}, "agreement": "All the methods agree on the sign.", "structure": {"about": "In Å, from the slab's nearest atom, with z along the outward normal.", "cell_ang": [[10.891, 0.0, 0.0], [-3.63, 10.268, 0.0], [0.0, 0.0, 24.0]], "adsorbate": ["C -1.12 -0.87 1.35", "O -2.18 -1.32 1.89"], "nearest_atoms_of_the_slab": ["Mo 0.00 0.00 0.00", "Mo -1.80 -2.60 0.02", "Mo -2.83 0.02 0.05", "Mo 0.95 -2.59 -0.01", "Mo -4.57 -2.57 -0.06", "Mo -0.92 -1.29 -2.17", "Mo -0.92 2.58 -0.04", "Mo -5.51 0.00 -0.02", "Mo -1.80 1.28 -2.16", "Mo 2.74 -0.01 -0.03"]}, "run_times": ["the RPA on PBEsol's orbitals, in the DFT code, 2 runs (64 to 66 atoms): 167 to 177 s each on one H200.", "the RPA on PBEsol's orbitals, for the free adsorbate, in the DFT code (2 atoms): 14 s on one H200."]}